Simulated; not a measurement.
{"formula": "Cd4As2I3", "space_group": "Pa-3", "property": "relaxed structure and ground state", "method": {"name": "OFR2", "program": "VASP 6.6.1", "in_general": "The crystal is relaxed with density functional theory in VASP, a plane-wave PAW code, using OFR2, a meta-GGA functional that takes the density's Laplacian in place of the orbitals' kinetic energy, with spin. DFT starts from a learned potential's guess (PET-MAD or PET-OMat) where that lies near the starting structure, and from the starting structure too where the guess goes far. A few collinear magnetic orders are tried wherever a moment survives, and the relaxation keeps the starting symmetry unless such an order lowers it. All this is at 0 K, for perfectly ordered crystals, without zero-point energy, spin–orbit coupling, a Hubbard U or long-range dispersion forces. VASP gives the energies, forces and stresses, and our own optimiser moves the atoms and the cell, with the stress corrected for the finite cutoff. In our tests 14 of 17 magnets with up to four atoms gave a result, for 4 to 38 core-hours each, and most larger ones hadn't after three hours on 16 CPUs. Its stress missed its energy's slope by enough to move the volumes of elemental H, Mn and Fe by 4 to 5%, and its forces on Zr were noisy by up to 0.08 eV/Å. Two elements that it doesn't take here converged in it to energies that seem too low by over 0.1 eV per atom, and a compound could do the same.", "caveats": ["Spin–orbit coupling, which is left out, may narrow this gap. In our tests on 207 iodides, pooled over methods from PBE and r²SCAN to hybrids and G₀W₀, it took 0.2 eV off the gap in the median, and up to 0.5.", "In our tests this functional took one or more elements, which it isn't run on, to energies that seem too low by over 0.1 eV per atom. A compound could do the same."]}, "values": {"volume_Å3_per_atom": 30.42, "density_g_per_cm3": 5.94, "formation_energy_eV_per_atom": -0.403, "band_gap_eV": 1.6, "least_direct_gap_eV": 1.6, "magnetic_order": "none"}, "structure": {"cell": {"a": 12.987}, "sites": [["Cd", "8c", 0.2202, 0.2202, 0.2202], ["Cd", "24d", -0.0016, 0.245, 0.5345], ["As", "8c", 0.1062, 0.1062, 0.1062], ["As", "8c", 0.4462, 0.4462, 0.4462], ["I", "24d", 0.0611, 0.7396, 0.6872]], "relaxed_in": "OFR2", "starting_structure": "a measured one from the Crystallography Open Database", "before_relaxation": {"space_group": "Pa-3", "cell": {"a": 12.993}, "sites": [["Cd", "8c", 0.2176, 0.2176, 0.2176], ["Cd", "24d", 0.0048, 0.2417, 0.5341], ["As", "8c", 0.1033, 0.1033, 0.1033], ["As", "8c", 0.4467, 0.4467, 0.4467], ["I", "24d", 0.0631, 0.7433, 0.6862]]}}, "measured": ["Measured at an unlisted temperature: a = 12.993 Å (Gallay et al., Acta Crystallographica B, 1975; COD 1001624). The relaxed volume is 0.1% smaller. In the measured cell, the relaxed fractional coordinates put every atom within 0.10 Å of its measured place."], "notes_on_the_results": {"notes": ["Relaxed Cd₄As₂I₃: space group Pa-3, 72 atoms in the primitive cell, 30.42 Å³ per atom, 5.94 g/cm³", "Neighbours: Cd1 has 1 As at 2.56 Å and 3 I at 2.92 Å [CdAsI₃, with angles of 90 and 125°]. Cd2 has 2 As at 2.56 and 2.59 Å (146° apart) and 4 I (1 at 2.99, 1 at 3.23 and 2 at 3.70 Å). As1 has 4 Cd at 2.56 Å. As2 has 1 As at 2.42 Å and 3 Cd at 2.59 Å. I has 5 Cd (3 at 2.92 to 3.23 and 2 at 3.70 Å). The shortest Cd–Cd distance is 3.78 Å.", "Formation energy: −0.403 eV per atom, from hcp Cd (space group P6_3/mmc), grey As (space group R-3m) and solid I₂ (space group Cmce).", "Magnetism: no moments survive from a start with parallel spins.", "Band gap (OFR2): 1.60 eV, direct, at Γ. The valence bands are as high at a point near k = (0.31, 0.2, 0.13), to within 0.01 eV. Spin–orbit coupling, which is left out, may narrow this gap. In our tests on 207 iodides, pooled over methods from PBE and r²SCAN to hybrids and G₀W₀, it took 0.2 eV off the gap in the median, and up to 0.5. Here k is in the reciprocal axes of the conventional cell."]}, "run_times": {"this_calculation": ["The learned potential PET-MAD, first guess at the structure, which DFT may not use (72 atoms): 12 s on 4 vCPUs (Intel Xeon).", "VASP, OFR2 single point, 2 runs (72 atoms): 42 min (4 k-points, spin-polarised, light settings) and 70 min (3×3×3 k-mesh) on 16 vCPUs.", "The learned potential PET-OMat, finite-difference Hessian to precondition DFT's relaxation (72 atoms): 12 s on 4 vCPUs (Intel Xeon).", "VASP, OFR2 relaxation (72 atoms, 4 k-points, 6 steps): 2.1 h on 32 vCPUs (Intel Xeon).", "VASP, OFR2 single point with band energies (72 atoms, 4 k-points, bands at 42 k-points): 4.4 h on 16 vCPUs (AMD EPYC).", "Together these used 167 vCPU-hours."]}}